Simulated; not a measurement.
{"formula": "LiRhGeO4", "space_group": "Imma", "property": "effective masses", "method": {"name": "r²SCAN without spin–orbit coupling or phonons, as the bare bands' conductivity masses, averaged over each edge's carriers at 300 K", "program": "The DFT code and BoltzTraP2 26.3.1"}, "notes": ["A carrier's mass is the harmonic mean over directions.", "The distance to the next band is the least at one k-point, among the states within 0.1 eV of the edge.", "Values are capped at 50 mₑ. A heavier mass is only rough, and the interpolation's noise can make it far too light.", "Coordinates of k are in the reciprocal axes of the conventional cell.", "The remaining notes are on the crystal's structure and ground state.", "In our tests on compounds of Rh, Ir, Pd, Pt or Au with oxygen or a halogen, the gap in r²SCAN was typically 30 to 50% narrower than HSE06's, which may itself be too wide."], "caution": "Some of these results are doubtful; see the notes after them.", "values": {"electron_mass_mₑ": 0.84, "electron_masses_by_direction_mₑ": {"along c": 0.68, "along a": 0.9, "along b": 1.0}, "electron_density_of_states_mass_mₑ": 0.82, "effective_density_of_conduction_states_at_300_K_per_cm3": 1.8e+19, "conduction_bottom_at": "zone-boundary point k = (0, 0, 1)", "distance_to_the_next_conduction_band_eV": 0.44, "hole_mass_mₑ": 14, "hole_masses_by_direction_mₑ": {"along b": 9.1, "along a": 9.6, "along c": "over 50"}, "hole_density_of_states_mass_mₑ": 29, "effective_density_of_valence_states_at_300_K_per_cm3": 3.8e+21, "valence_top_at": "near k = (0.52, 0.4, 0.38)", "distance_to_the_next_valence_band_eV": 0.0}, "structure": {"cell": {"a": 5.756, "b": 6.047, "c": 8.353}, "sites": [["Li", "4e", 0, 0.25, 0.6229], ["Rh", "4a", 0, 0, 0], ["Ge", "4c", 0.25, 0.25, 0.25], ["O", "8h", 0, 0.0354, 0.2441], ["O", "8i", 0.2343, 0.25, 0.0254]], "relaxed_in": "r²SCAN", "starting_structure": "a calculated one from the Materials Project"}, "ground_state": {"method": "r²SCAN", "program": "dft", "energy_above_hull_meV_per_atom": 0, "magnetic_order": "none"}, "notes_on_the_results": {"notes": ["Holes, whose edge lies at a point near k = (0.52, 0.4, 0.38): 9.06 mₑ along b, 9.57 along a and 250 along c, with a harmonic mean of 13.7. Their density-of-states mass, with all bands and valleys, is 28.6 mₑ. At the edge's own wavevector, the next band lies 0.07 eV lower. Among the states within 0.1 eV of the edge, that vertical distance falls to zero.", "HSE06 puts the valence top at zone-boundary point k = (0.5, 0.5, 0.5), so the holes' masses may differ from these.", "The gap of these bands, 2.11 eV, is well under HSE06's with spin–orbit coupling, 3.67, but HSE06 can overstate the gaps of such compounds, so either may be the nearer."], "on_the_method": {"known_error": "We have no test on bands as narrow as its holes', whose masses depend strongly on the functional, and whose real carriers often hop as small polarons."}}, "run_times": {"this_property": ["r²SCAN single point with band energies, 2 runs (14 atoms, 4×4×4 k-mesh): 6 s (bands at 1 k-point) and 9 s (bands at 64 k-points) on 4 vCPUs (AMD EPYC).", "r²SCAN single point with band energies, 4 runs (14 atoms, 4×4×4 k-mesh): from 7 s (bands at 256 k-points) to 10 s (bands at 320 k-points) on 16 vCPUs (AMD EPYC), summing to 34 s.", "BoltzTraP2, band interpolation and Boltzmann transport (14 atoms, 6 bands, 556 irreducible k-points): 9 s on 4 vCPUs (AMD EPYC).", "Together these used 11 vCPU-minutes."]}}